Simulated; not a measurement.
{"material": "amorphous SiO₂/largely crystalline HfO₂ with an oxide layer of 75% In and 25% Ge", "family": "dipole layers between amorphous silica and largely crystalline hafnia", "design": {"dopant": "Ge", "codopant": "In", "share": 75}, "added_cations_1e14_per_cm2": {"Ge": 1.81, "In": 5.44}, "method": "Learned potentials made this structure. NEP89 quenched the two films, and PET-MAD relaxed them, and then, with every mass set to 25 u, melted the middle of the stack at 5000 K, held it at 3200 K for 4.5 ps, cooled it to 1400 K in 9 ps and then to 100 K, and relaxed it. r²SCAN at 500 eV (PAW, Γ point, dipole correction) then relaxed it for up to 12 steps, towards 0.12 eV/Å. Atoms tagged 0 stayed where the potentials put them, and those tagged 2 moved as one body. The undoped stacks' and crystalline oxides' values were calculated beforehand in the DFT code, with the same PAW files. A threshold shift is the vacuum step of a blank, which is the same stack with a layer of HfO₂, less this stack's.", "check_against_measurements": "This method missed its check: for six elements, differences between mean shifts were 0.32 V off, where 0.25 was allowed and predicting no change gives 0.44. That supports a large change's direction, and not its size. The other quantities are unchecked. No measured shift was compared for Ge. No measured shift was compared for In.", "limits": "There is no silicon channel, gate metal or fixed charge, and the layer was put at the interface by hand. The potentials have no explicit long-range electrostatics. PET-MAD's energies favour large dipoles more than r²SCAN's do, so it probably exaggerates differences between layers. The slab's free faces can set its gap. The melt's height is fixed by an assumed volume for each oxide, which the added thickness mostly repeats.", "note": "This is one small glass. Its step scatters from glass to glass by 0.6 to 1.2 V, depending on the layer, so only the mean of many is a prediction. A state's shares are as the DFT code divides it among the atoms, and another division would give other shares.", "zero_of_the_shifts": "The blank only adds HfO₂ to HfO₂, which should shift nothing, yet its vacuum step lies 0.26 ± 0.05 V from that of the stack with no layer, for an unknown cause. So the zero of these shifts is unsure by about that much, and those from the blank were mostly more negative than the measured ones. This layer's mean shift is negative from the blank and positive from the stack with no layer, so the calculation doesn't show which way it moves a threshold.", "threshold_shift_of_all_cells_V": {"mean": -0.143, "standard_error": 0.076, "cells": 127, "mean_from_the_stack_with_no_layer": 0.118}, "r2SCAN": {"vacuum_step_hafnia_less_silica_eV": -1.113, "slab_gap_eV": 2.282, "highest_filled_state_shares": {"O": 0.96, "Si": 0.0, "Hf": 0.04, "Ge": 0.0, "In": 0.0}, "lowest_empty_state_shares": {"O": 0.55, "Si": 0.02, "Hf": 0.06, "Ge": 0.04, "In": 0.34}, "threshold_shift_V": -0.116, "largest_force_left_eV_per_angstrom": 0.104, "dopants": {"Ge": {"effective_coordination_number": 3.93, "oxygen_bond_angstrom": 1.761, "share_of_its_oxygens_on_Si": 0.29, "share_of_its_oxygens_on_Hf": 0.29}, "In": {"effective_coordination_number": 4.24, "oxygen_bond_angstrom": 2.093, "share_of_its_oxygens_on_Si": 0.33, "share_of_its_oxygens_on_Hf": 0.62}}, "Si_O_Si_bridges": 42, "oxygens_on_one_Si": 12, "O_O_bonds": 0}, "structure_from_the_learned_potentials": {"cell_angstrom": [10.5, 10.5, 29.0], "elements": "O Si O O Si Si O O O O O Si O Si O Si O O Si O O O O Si Si O Si O Si O Si O O O Si Si O O Si O O O Si O Si O Si Si Si O O O Si Si O O O Si O O O O O O O Si O O O O O O O O O Hf Hf O O O O O O O O Hf O O O O O O O Hf O O O O O O Hf Hf O O O O Hf O Hf Hf O O O Hf Hf O O O O Hf O O O Hf O Hf O O O Hf Hf Hf O Hf O Hf O Hf Hf Hf Hf O O Hf O Ge O O O In O O O In In O O O O In In O Ge O In", "tags": "100000110010011000101101101111001010101110010001001100001110001000001010212211122222122112221212211112211111122111121221112122222222221111221111111111111111111111111", "positions_angstrom": [[8.442, 9.397, 9.674], [5.124, 1.172, 6.231], [5.323, 3.706, 8.569], [8.865, 1.651, 5.934], [7.66, 2.62, 6.453], [10.136, 1.412, 6.904], [7.992, 0.326, 11.876], [3.704, 0.335, 10.558], [8.237, 4.099, 6.2], [4.528, 6.225, 8.575], [1.425, 7.348, 12.215], [8.641, 9.618, 8.061], [7.549, 8.554, 5.209], [2.91, 7.301, 12.998], [3.502, 2.664, 11.64], [0.167, 6.698, 8.595], [8.772, 8.165, 7.359], [3.753, 8.69, 9.036], [2.881, 9.964, 9.458], [9.89, 0.076, 7.782], [9.564, 4.152, 10.106], [7.177, 5.295, 10.848], [0.75, 8.021, 7.799], [9.906, 2.453, 14.425], [0.659, 8.276, 11.061], [2.434, 0.303, 8.095], [8.414, 9.388, 11.29], [9.914, 9.005, 11.798], [2.417, 3.612, 10.903], [3.29, 4.557, 9.961], [5.025, 7.752, 8.619], [9.002, 6.321, 5.39], [5.816, 1.836, 10.313], [10.246, 2.674, 7.932], [8.86, 1.664, 11.737], [6.013, 2.256, 8.766], [9.641, 1.577, 10.324], [3.163, 4.462, 7.172], [10.34, 2.826, 9.546], [6.93, 10.464, 18.877], [7.373, 8.445, 12.211], [3.552, 1.296, 5.851], [1.809, 5.321, 6.869], [1.065, 0.037, 17.574], [9.44, 5.14, 6.419], [1.423, 5.681, 8.422], [2.34, 0.419, 6.485], [8.432, 4.436, 11.256], [8.935, 7.883, 5.75], [7.305, 10.165, 7.336], [1.597, 9.329, 10.293], [9.904, 1.739, 12.971], [4.047, 4.688, 8.564], [1.264, 8.144, 6.25], [5.156, 1.198, 7.869], [0.493, 4.634, 6.149], [6.114, 7.926, 9.768], [4.582, 1.468, 11.356], [7.912, 2.966, 11.767], [9.471, 5.82, 7.896], [0.996, 1.225, 6.079], [10.416, 8.448, 5.346], [9.148, 5.059, 12.601], [2.024, 6.709, 6.003], [6.22, 2.295, 5.741], [6.49, 9.203, 6.288], [7.465, 2.416, 8.057], [5.609, 8.139, 7.144], [10.436, 7.16, 10.111], [2.268, 9.375, 5.962], [1.398, 2.785, 9.951], [5.518, 10.246, 5.553], [4.442, 4.976, 23.741], [3.209, 1.099, 19.298], [6.927, 10.225, 21.973], [8.402, 3.226, 23.36], [9.951, 6.833, 19.629], [7.662, 5.524, 16.539], [5.687, 9.362, 14.551], [1.677, 3.222, 21.974], [4.444, 8.474, 23.738], [6.924, 3.227, 21.978], [9.649, 3.234, 21.773], [4.445, 1.475, 23.738], [4.161, 6.744, 12.215], [5.812, 4.976, 22.268], [4.402, 10.228, 21.781], [6.655, 1.442, 16.329], [5.157, 9.349, 17.738], [1.677, 6.722, 21.977], [2.002, 1.47, 23.788], [9.697, 1.478, 23.726], [5.649, 1.669, 20.045], [0.563, 4.973, 22.26], [0.256, 6.419, 17.77], [7.256, 8.477, 23.789], [2.002, 4.97, 23.79], [0.51, 1.427, 20.15], [3.609, 0.77, 15.275], [5.518, 3.473, 17.995], [1.653, 4.818, 17.857], [0.566, 8.472, 22.257], [4.398, 6.728, 21.782], [5.602, 4.856, 20.128], [8.895, 8.724, 17.749], [8.008, 3.661, 18.982], [6.976, 1.866, 18.205], [2.761, 4.39, 19.355], [7.713, 4.979, 14.639], [0.567, 1.472, 22.256], [7.257, 1.475, 23.788], [2.668, 3.546, 16.392], [0.559, 3.149, 17.843], [6.896, 8.478, 18.526], [4.337, 3.302, 19.696], [2.002, 8.474, 23.788], [8.37, 8.715, 15.134], [6.926, 6.725, 21.978], [1.679, 10.223, 21.971], [3.843, 7.81, 17.758], [5.818, 8.534, 20.175], [3.24, 8.57, 16.077], [9.695, 4.978, 23.734], [9.885, 2.973, 19.457], [9.697, 8.474, 23.729], [8.403, 6.724, 23.361], [4.397, 3.231, 21.783], [9.65, 6.726, 21.772], [7.255, 4.975, 23.791], [3.148, 3.221, 23.367], [8.403, 10.224, 23.358], [5.814, 1.475, 22.266], [9.653, 10.226, 21.772], [3.149, 10.222, 23.364], [0.465, 8.528, 20.051], [0.535, 5.275, 13.407], [3.113, 8.928, 19.286], [6.7, 5.147, 18.46], [3.149, 6.722, 23.367], [5.815, 8.476, 22.266], [4.817, 10.287, 19.604], [5.67, 6.874, 17.867], [0.149, 4.946, 19.955], [1.574, 10.303, 19.491], [2.46, 6.132, 14.134], [3.934, 9.564, 14.844], [10.4, 1.298, 15.497], [5.207, 1.132, 12.806], [8.97, 1.51, 18.236], [6.032, 6.825, 11.45], [5.622, 4.056, 14.746], [6.688, 6.646, 13.899], [3.145, 6.006, 17.021], [1.829, 1.678, 16.456], [5.506, 1.86, 14.695], [8.014, 6.713, 19.146], [0.565, 3.595, 14.446], [1.547, 4.456, 11.953], [9.629, 5.983, 14.805], [3.832, 4.938, 15.338], [9.498, 0.029, 16.926], [3.104, 8.851, 13.468], [7.063, 8.369, 14.043], [8.467, 3.121, 14.744], [9.211, 7.12, 16.416]]}, "structure_after_r2SCAN": {"cell_angstrom": [10.5, 10.5, 29.0], "elements": "O Si O O Si Si O O O O O Si O Si O Si O O Si O O O O Si Si O Si O Si O Si O O O Si Si O O Si O O O Si O Si O Si Si Si O O O Si Si O O O Si O O O O O O O Si O O O O O O O O O Hf Hf O O O O O O O O Hf O O O O O O O Hf O O O O O O Hf Hf O O O O Hf O Hf Hf O O O Hf Hf O O O O Hf O O O Hf O Hf O O O Hf Hf Hf O Hf O Hf O Hf Hf Hf Hf O O Hf O Ge O O O In O O O In In O O O O In In O Ge O In", "tags": "100000110010011000101101101111001010101110010001001100001110001000001010212211122222122112221212211112211111122111121221112122222222221111221111111111111111111111111", "positions_angstrom": [[8.478, 9.424, 9.698], [5.124, 1.172, 6.231], [5.323, 3.706, 8.569], [8.865, 1.651, 5.934], [7.66, 2.62, 6.453], [10.136, 1.412, 6.904], [8.133, 0.35, 11.974], [3.736, 0.34, 10.505], [8.237, 4.099, 6.2], [4.528, 6.225, 8.575], [1.534, 7.372, 12.106], [8.641, 9.618, 8.061], [7.549, 8.554, 5.209], [3.035, 7.428, 12.852], [3.553, 2.633, 11.628], [0.167, 6.698, 8.595], [8.772, 8.165, 7.359], [3.753, 8.69, 9.036], [2.895, 9.972, 9.434], [9.89, 0.076, 7.782], [9.674, 4.123, 10.066], [7.307, 5.301, 10.806], [0.75, 8.021, 7.799], [10.226, 2.548, 14.318], [0.698, 8.3, 11.017], [2.434, 0.303, 8.095], [8.504, 9.424, 11.32], [10.006, 9.035, 11.814], [2.46, 3.532, 10.85], [3.301, 4.53, 9.946], [5.025, 7.752, 8.619], [9.002, 6.321, 5.39], [5.871, 1.83, 10.3], [10.246, 2.674, 7.932], [8.982, 1.687, 11.734], [6.013, 2.256, 8.766], [9.674, 1.543, 10.283], [3.163, 4.462, 7.172], [10.41, 2.776, 9.529], [7.56, 10.659, 18.279], [7.509, 8.444, 12.238], [3.552, 1.296, 5.851], [1.809, 5.321, 6.869], [1.757, 0.31, 17.325], [9.44, 5.14, 6.419], [1.423, 5.681, 8.422], [2.34, 0.419, 6.485], [8.548, 4.418, 11.203], [8.935, 7.883, 5.75], [7.305, 10.165, 7.336], [1.602, 9.369, 10.253], [10.138, 1.868, 12.846], [4.047, 4.688, 8.564], [1.264, 8.144, 6.25], [5.156, 1.198, 7.869], [0.493, 4.634, 6.149], [6.159, 7.947, 9.719], [4.627, 1.441, 11.305], [7.999, 2.969, 11.757], [9.471, 5.82, 7.896], [0.996, 1.225, 6.079], [10.416, 8.448, 5.346], [9.296, 5.025, 12.528], [2.024, 6.709, 6.003], [6.22, 2.295, 5.741], [6.49, 9.203, 6.288], [7.465, 2.416, 8.057], [5.609, 8.139, 7.144], [10.44, 7.177, 10.105], [2.268, 9.375, 5.962], [1.475, 2.668, 9.897], [5.518, 10.246, 5.553], [5.116, 5.223, 23.306], [3.925, 1.398, 18.99], [7.601, 10.472, 21.539], [9.076, 3.472, 22.926], [10.555, 7.141, 19.196], [8.124, 5.556, 16.193], [5.742, 9.4, 14.311], [2.351, 3.469, 21.54], [5.119, 8.721, 23.303], [7.598, 3.473, 21.543], [10.323, 3.481, 21.338], [5.119, 1.722, 23.303], [4.267, 6.926, 12.019], [6.486, 5.223, 21.833], [5.076, 10.474, 21.346], [6.979, 1.596, 16.017], [5.663, 9.541, 17.296], [2.351, 6.969, 21.542], [2.676, 1.717, 23.353], [10.371, 1.724, 23.292], [6.388, 1.887, 19.608], [1.238, 5.219, 21.825], [0.85, 6.613, 17.36], [7.93, 8.723, 23.354], [2.676, 5.217, 23.355], [1.172, 1.709, 19.742], [3.845, 0.933, 15.032], [6.08, 3.702, 17.61], [2.244, 5.042, 17.53], [1.241, 8.718, 21.823], [5.072, 6.974, 21.348], [6.176, 5.062, 19.753], [9.642, 8.842, 17.489], [8.607, 3.932, 18.607], [7.562, 2.133, 17.791], [3.38, 4.608, 19.009], [7.996, 4.984, 14.332], [1.241, 1.718, 21.822], [7.932, 1.721, 23.353], [3.214, 3.785, 16.041], [1.13, 3.386, 17.474], [7.494, 8.688, 17.903], [4.907, 3.45, 19.287], [2.676, 8.72, 23.354], [8.119, 8.535, 15.411], [7.6, 6.972, 21.544], [2.354, 10.47, 21.537], [4.386, 8.019, 17.503], [6.562, 8.781, 19.69], [3.457, 8.765, 15.962], [10.369, 5.224, 23.299], [10.468, 3.259, 19.115], [10.371, 8.721, 23.294], [9.077, 6.97, 22.927], [5.071, 3.477, 21.348], [10.324, 6.973, 21.338], [7.929, 5.222, 23.356], [3.822, 3.468, 22.932], [9.077, 10.47, 22.924], [6.488, 1.721, 21.832], [10.327, 10.473, 21.338], [3.823, 10.468, 22.93], [1.149, 8.781, 19.63], [0.795, 5.39, 13.293], [3.806, 9.192, 19.044], [7.239, 5.373, 18.128], [3.823, 6.968, 22.932], [6.489, 8.722, 21.831], [5.536, 10.498, 19.17], [6.211, 7.073, 17.475], [0.792, 5.232, 19.527], [2.3, 10.585, 19.211], [2.697, 6.218, 13.963], [4.039, 9.713, 14.65], [10.821, 1.374, 15.298], [5.294, 1.049, 12.7], [9.552, 1.78, 17.971], [6.186, 6.852, 11.4], [6.01, 4.091, 14.364], [6.64, 6.604, 13.775], [3.749, 6.21, 16.711], [2.251, 1.987, 16.111], [5.77, 1.93, 14.466], [8.626, 6.919, 18.636], [0.85, 3.726, 14.371], [1.567, 4.419, 11.817], [9.868, 6.3, 14.404], [4.364, 5.173, 15.01], [10.219, 0.196, 16.94], [3.122, 8.976, 13.337], [7.062, 8.302, 14.052], [8.8, 3.191, 14.691], [9.642, 7.141, 16.193]]}, "run_times": ["melt and quench of 2 cells with the learned potential PET-MAD, 64 runs (165 atoms): 2,403 to 6,592 s each on 4 vCPUs (AMD EPYC, Intel Xeon).", "r²SCAN relaxation, 128 runs (165 atoms): 144 to 1,420 s each on 16 vCPUs (AMD EPYC, Intel Xeon).", "HSE06 single point, 4 runs (165 atoms): 436 to 690 s each on 16 vCPUs (AMD EPYC, Intel Xeon)."]}